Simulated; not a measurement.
{"material": "amorphous Nb₃₉Hf₃₃Zr₂₈ oxide", "nominal_atomic_percent": {"Hf": 10.33, "Nb": 12.21, "O": 68.7, "Zr": 8.76}, "how_its_cells_were_made": "The learned potential PET-MAD-S 1.6 cooled 6 melts of about 98 atoms (starting temperature 4000 to 4400 K) at 88 to 97 K/ps, with its pressure corrected to DFT's, to 45% of their starting temperature, and then to 300 K in a few ps. VASP, in r²SCAN+rVV10 without spin, then relaxed each glass's atoms and volume at 0 K. Springs kept the hot anions from pairing. So fast a quench leaves more disorder than a real glass has, and the composition may really crystallise or unmix.", "cell": "Number 5 of 6. One cell's values scatter about the glass's.", "atoms_in_the_cell": {"Hf": 10, "Nb": 12, "O": 68, "Zr": 9}, "structure": {"method": "A learned potential's quench, last relaxed in r²SCAN+rVV10 by our DFT code.", "cubic_cell_side_angstrom": 10.775, "positions_angstrom": {"Hf": [[0.68, 8.0, 1.01], [3.44, 4.77, 3.76], [8.87, 2.26, 10.22], [6.12, 6.73, 3.48], [7.83, 8.05, 6.52], [10.77, 4.92, 10.37], [7.53, 1.38, 7.25], [8.87, 4.98, 2.18], [5.07, 10.2, 5.05], [2.29, 9.7, 7.39]], "Nb": [[6.31, 6.31, 9.07], [10.33, 0.65, 5.89], [10.74, 7.31, 7.55], [3.01, 5.51, 9.62], [1.82, 4.4, 6.64], [5.45, 9.94, 8.44], [9.88, 3.63, 4.78], [2.7, 2.94, 1.25], [5.85, 0.47, 1.44], [1.69, 2.12, 8.9], [5.69, 3.11, 10.34], [10.68, 0.37, 1.7]], "O": [[7.8, 8.09, 3.12], [9.18, 0.87, 2.62], [9.64, 7.43, 5.82], [6.32, 2.84, 6.34], [4.09, 4.17, 10.65], [9.41, 0.41, 7.6], [2.25, 5.89, 7.94], [1.18, 4.44, 4.65], [4.74, 2.27, 1.16], [8.86, 1.91, 5.66], [4.3, 6.37, 2.63], [8.84, 3.31, 3.31], [5.22, 10.47, 10.47], [1.59, 6.38, 10.6], [8.67, 4.38, 5.94], [2.43, 4.65, 1.93], [9.24, 3.89, 0.54], [10.26, 5.96, 8.87], [5.35, 5.1, 7.72], [0.82, 2.9, 7.0], [0.34, 1.93, 4.56], [0.96, 9.95, 0.22], [5.17, 8.46, 3.86], [1.74, 3.88, 10.29], [10.07, 6.27, 1.14], [7.03, 1.93, 0.5], [3.17, 9.79, 4.31], [6.29, 0.33, 3.36], [7.16, 9.66, 5.46], [3.43, 3.86, 5.69], [0.95, 8.58, 8.66], [9.71, 10.07, 4.87], [3.48, 9.54, 9.09], [2.97, 3.54, 8.18], [5.48, 4.91, 4.37], [0.95, 0.36, 8.6], [1.29, 8.1, 6.28], [7.17, 10.68, 8.74], [9.88, 5.52, 3.8], [9.25, 8.53, 7.97], [7.26, 6.02, 1.93], [6.9, 6.75, 5.33], [5.18, 2.2, 8.88], [4.41, 6.68, 9.67], [7.01, 7.47, 10.37], [7.64, 6.23, 7.71], [1.35, 10.62, 2.76], [9.58, 0.5, 10.69], [5.65, 0.5, 6.94], [9.75, 8.36, 10.53], [2.76, 8.43, 1.2], [9.87, 9.25, 2.05], [6.18, 8.29, 7.99], [1.07, 7.66, 2.96], [3.0, 1.08, 7.7], [4.18, 9.39, 6.74], [2.66, 1.46, 10.44], [6.66, 4.75, 10.14], [3.02, 2.6, 3.13], [7.79, 2.69, 8.68], [4.07, 1.24, 5.14], [4.1, 10.71, 1.91], [0.31, 5.62, 6.49], [10.6, 2.83, 9.37], [0.91, 2.09, 1.45], [2.69, 6.48, 4.59], [7.27, 9.89, 1.34], [1.4, 0.11, 5.93]], "Zr": [[0.57, 6.67, 4.67], [6.66, 4.86, 6.21], [8.14, 10.04, 3.48], [10.17, 9.91, 9.27], [8.21, 8.06, 1.06], [4.37, 2.37, 6.89], [2.28, 0.92, 4.18], [3.1, 10.17, 0.2], [3.19, 8.06, 3.19]]}}, "density": {"method": "The volume that VASP's r²SCAN+rVV10 gave after the learned potential's quench.", "known_error": "It was 4% from the measured density (root mean square) in 45 oxide glasses and dense films.", "g_per_cm3": 6.38}, "thermal_conductivity": {"method": "Calculated by the harmonic theory of Allen and Feldman, in r²SCAN+rVV10 without spin, by our plane-wave PAW DFT code. That relaxed the cell's atoms again at its volume, to 0.003 eV/Å, and found its force constants by perturbation theory, at 500 eV and Γ. They were interpolated to 4×4×4 wavevectors, with the long-ranged forces of the Born charges. A mode's diffusivity sums its couplings to the others by the heat flux, and we gave that sum's delta function a Gaussian's standard deviation of 1.2 meV, which is four spacings of the lower half of the modes. The modes have Bose–Einstein statistics, and the structure is frozen at every temperature. Anharmonicity, the long free paths of sound waves, any electrons' heat and a film's interfaces are left out.", "known_error": "It usually reads low, and it failed its check on films. For about 55 bulk oxide glasses at room temperature, it gave a median 0.8 of the measured value, and 0.65 to 1.1 for eight in ten. About a quarter of those were measured as diffusivities, which we multiplied by our own heat capacities. For 19 oxide and nitride films the median was 0.8 too, but that range was 0.5 to 1.6, and it predicted the changes between one laboratory's films no better than assuming none. In–Zn and In–Ga–Zn oxides read 0.45 to 0.75, and no oxide of Hf or Zr could be checked. Other temperatures are nearly unchecked, and the cold values can be much lower still, as Si₃N₄'s was at 100 K.", "cautions": ["Some of these results are doubtful; see the notes after them."], "at_300_k_w_per_m_k": 0.858, "along_x_y_and_z_at_300_k_w_per_m_k": [0.868, 0.81, 0.895], "by_temperature_w_per_m_k": {"100 K": 0.41, "150 K": 0.575, "200 K": 0.7, "250 K": 0.791, "300 K": 0.858, "400 K": 0.942, "500 K": 0.99, "600 K": 1.02}, "notes_on_the_results": {"cautions": ["In this cell, some interpolated modes away from Γ are imaginary, and are left out."]}}, "dielectric_response": {"method": "Perturbation theory in r²SCAN+rVV10 by our DFT code, on a shifted 2×2×2 mesh, with the ions' part from the harmonic modes at Γ. One soft mode can dominate that part in a cell.", "known_error": "These weren't themselves checked against measurements. In 356 oxide cells both constants were a median 2% above those of a method in VASP, whose static constant erred by about 25% against measured oxides. That one was 1.6 to 1.8 times too high for five of nine films with much La or Zr, and only 0.4 to 0.6 of the four highest measured constants, those of Nb₂O₅, SrTa₂O₆, LaLuO₃ and a bismuth borate.", "electronic_dielectric_constant": 4.72, "static_dielectric_constant": 26.2, "mean_born_charges_e": {"Hf": 5.11, "Nb": 5.78, "O": -2.48, "Zr": 5.35}}, "run_times": ["r²SCAN+rVV10 relaxation, perturbation theory with a field and Allen–Feldman sums in our DFT code (99 atoms): 665 s on 16 vCPUs (AMD EPYC)."]}